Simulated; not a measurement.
{"formula": "LaY2Rh", "space_group": "Cmcm", "property": "Bader charges", "method": {"name": "r²SCAN, with Bader's analysis of the density", "program": "our DFT code", "known_error": "In our tests on over 100 crystals, our DFT code's and VASP's mean charges of an element differed by 0.01 e in the median, and by about 0.3 e at most, in perchlorates, where our DFT code's match a calculation with all the electrons."}, "notes": ["A Bader charge is not an oxidation state: in a salt it's usually smaller, and in an alloy it also counts how the atoms share the space.", "Our own script averages the atoms' charges, and gives any maximum of the density on a bond between two like atoms of a non-metal or metalloid to those atoms.", "Electrons between the atoms, as in an electride, count as an atom's unless the density has a maximum there."], "caution": "The crystal's structure or ground state is in some doubt; see the notes after the results.", "structure": {"cell": {"a": 3.806, "b": 12.494, "c": 9.744}, "sites": [["La", "4c", 0, 0.0826, 0.25], ["Y", "8f", 0, 0.3568, 0.0715], ["Rh", "4c", 0, 0.7523, 0.25]], "relaxed_in": "r²SCAN", "starting_structure": "a calculated one from the Alexandria database"}, "values": {"mean_charges_e": {"La": 0.61, "Y": 0.96, "Rh": -2.54}, "mean_basin_volumes_Å3": {"La": 31.4, "Y": 24.6, "Rh": 35.2}}, "ground_state": {"method": "r²SCAN", "program": "our DFT code", "energy_above_hull_meV_per_atom": 41, "magnetic_order": "ferromagnetic", "kind_of_order_is_decided_in_this_method": false}, "notes_on_the_results": {"notes": ["The remaining notes are on the crystal's structure and ground state.", "Another structure of this formula, one from Alexandria in space group Pnma, lies 40 meV per atom below the crystal.", "The magnetic order is undecided, since a rougher run with opposed spins, which are slight within the atomic spheres, ended near or below parallel spins and wasn't followed up. DFT often gives a metal weak moments that the real one lacks, so this one's may not be real."]}, "run_times": {"this_property": ["Our DFT code, r²SCAN single point with Bader charges (8 atoms, 432 k-points, spin-polarised): 62 s on 16 vCPUs (Intel Xeon)."]}}